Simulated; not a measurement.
{"formula": "Rb3YF6", "space_group": "I4/mmm", "property": "Bader charges", "method": {"name": "r²SCAN, with Bader's analysis of the density", "program": "our DFT code", "known_error": "In our tests on over 100 crystals, our DFT code's and VASP's mean charges of an element differed by 0.01 e in the median, and by about 0.3 e at most, in perchlorates, where our DFT code's match a calculation with all the electrons."}, "notes": ["A Bader charge is not an oxidation state: in a salt it's usually smaller, and in an alloy it also counts how the atoms share the space.", "Our own script averages the atoms' charges, and gives any maximum of the density on a bond between two like atoms of a non-metal or metalloid to those atoms.", "The remaining notes are on the crystal's structure and ground state.", "A real form can lie above another if it is made at high pressure or temperature. DFT can also misrank two forms, as r²SCAN puts rutile above anatase, and hcp Co above bcc.", "The gap of a halide in r²SCAN is typically 25 to 35% too narrow, by our tests."], "structure": {"cell": {"a": 6.993, "c": 9.604}, "sites": [["Rb", "2a", 0, 0, 0], ["Rb", "4d", 0, 0.5, 0.25], ["Y", "2b", 0, 0, 0.5], ["F", "4e", 0, 0, 0.2707], ["F", "8j", 0.1927, 0.5, 0]], "relaxed_in": "r²SCAN", "starting_structure": "a calculated one from the Materials Project"}, "values": {"mean_charges_e": {"Rb": 0.92, "Y": 2.36, "F": -0.85}, "mean_basin_volumes_Å3": {"Rb": 30.0, "Y": 12.2, "F": 19.7}}, "ground_state": {"method": "r²SCAN", "program": "our DFT code", "energy_above_hull_meV_per_atom": 113, "magnetic_order": "none"}, "notes_on_the_results": {"notes": ["The basins leave out 6% of the cell, where the density is under 0.001 electrons per bohr³.", "The remaining notes are on the crystal's structure and ground state.", "Another structure of this formula, one built by analogy with a form of K₃YF₆, in space group P2_1/c, lies 103 meV per atom below the crystal."]}, "run_times": {"this_property": ["Our DFT code, r²SCAN single point with Bader charges (10 atoms, 192 k-points): 12 s on 4 vCPUs (AMD EPYC)."]}}